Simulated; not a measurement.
{"property": "core-level binding energies and their shifts (XPS)", "surface": "bare monoclinic HfO₂(001)", "species": "H2O2 (hydrogen peroxide), after a reaction on the surface. It is split into HO2 (bonded to the surface's Hf) and H (bonded to the surface's O). Within the adsorbate 1 O–H bond opened. Within the slab 1 Hf–O bond opened and 1 Hf–O bond formed.", "structure_from": "r²SCAN+rVV10 in our DFT code relaxed it, after a search with a learned potential. That search was for the whole adsorbate and met this product on the way, so other products may lie lower, and the barrier to it wasn't calculated. In that functional it lies at -3.33 eV from the clean slab and the free adsorbate.", "series": ["Core levels of the products of the adsorption of oxidants on bare monoclinic HfO₂(001), changing the oxidant", "Core levels of the products of the adsorption of H2O2 on monoclinic HfO₂(001), changing how the surface is ended"], "slab": "The slab was cut from the bulk crystal, with 4 trilayers, of which the lowest is held. Its back is bare and relaxed. Here its cell has 66 O, 32 Hf and 2 H in all, on 1.06 nm², which makes 0.95 of the added species per nm². The clean face is metastable, as a rearranged form of a slab of 96 atoms lies about 0.4 eV lower in r²SCAN+rVV10.", "definition": "A binding energy is the energy that takes one electron out of that atom's core shell, with the other electrons relaxed and the nuclei held, as in the main line of an X-ray photoelectron spectrum (XPS). It counts from the clean face's vacuum level, with the substrate's own lines held where they are on the clean face, as spectra are aligned in practice. A measured spectrum counts from the sample's Fermi level, and so lies several eV lower, so it's the distances between the lines here, the substrate's included, that compare with one. A shift is this line less the other, so that a positive one is a higher binding energy. Its initial-state part is the change in the depth of the shell's Kohn–Sham level without a hole, and its final-state part is the rest, which is negative where the hole is better screened. Satellites, multiplets and vibrations are left out.", "method": "Plane-wave PAW DFT in VASP 6.6.1, in r²SCAN, HSE06 and PBEsol, all on that one structure, with a cutoff of 450 eV, real-space projectors, Gaussian smearing of 0.05 eV, the Γ point, and the Coulomb kernel cut off across the vacuum. The PAW files are O, Hf_sv_GW and H. Each energy is the difference of two self-consistent total energies, with and without the hole (ΔSCF). The hole is spherical and has no spin, and the rest of the core is frozen. The runs have no spin. The electron leaves the slab. Our own classical correction turns the thin slab, with a hole in every cell, into a thick solid with one hole. It treats the hole as a charge in a layered dielectric (after Komsa and Pasquarello, Phys. Rev. Lett. 110, 095505, 2013), whose permittivity is the slab's own answer to a field in r²SCAN. With a hole the bands' fillings are held, with few or no empty bands, so VASP's warnings of too few bands and of their order are expected. The energy is minimised until a step gains under 3 meV, or for at most 16 steps (twice, if those still gain over 30), in PBEsol from the ground state's orbitals, and then in each other functional from the last one's. That aims at the state which grows out of the ground state, though where the hole pulls an empty level down, electrons can drift into it. Charges are Bader's, from critic2, and count the hole's own. They're only a rough guide to a shift, since a hole makes its atom's basin swell, and the border between two atoms of one element moves easily. So a species' gain of Bader electrons overstates what the hole draws from the slab, most of all where its atom is bonded to the surface. A bond here is a distance within about 0.4 Å of the sum of two covalent radii.", "scale": "The calculation gives only differences, so each functional is made to match one measured line of each element, which no shift depends on: O 1s at 539.9 eV in H2O gas (as given by Ozaki et al., 2016); Hf 4f7/2 at 14.2 eV from the Fermi level in hafnium (as given by the X-Ray Data Booklet), with HSE06 made to match r²SCAN on HfCl4 gas instead. ", "known_errors": "Our lab check was on OH, water and small molecules on oxides, half of them on TiO₂. r²SCAN missed 14 measured shifts between two lines of one element in one sample by 0.30 eV on average, or 11% of their mean size (HSE06 by 0.31 eV and PBEsol by 0.29 eV), and by 1.1 at most, and had the right sign in 14 of the 14 of 0.2 eV or more. It missed 4 distances between lines of unlike elements by 0.34 eV on average, or 0.16% (HSE06 by 0.26 eV and PBEsol by 0.53 eV), and by 0.5 at most. That met our own marks. It had no case like this one, with such a species on this sort of substrate, so these values' errors may be larger. A transition metal's own line in a compound is less sure: r²SCAN missed 6 measured shifts of Ti, Cr, Fe and Co between gases by 0.45 eV on average, or 18% (HSE06 by 0.30 eV). The scale of Hf is set in a metallic crystal, and carries over to other materials less well. On such scales r²SCAN's binding energies of gases were off from measurements by -0.1 to +0.1 eV for Sn, -1.2 to -0.3 eV for Ti, -1.1 to -0.3 eV for Cr, +0.3 to +0.4 eV for Fe and +0.2 to +0.9 eV for Co (at most 0.3%), and no other element was tested. A distance between such a line and another element's has that error too, and shifts between like compounds should be surer. On the molecules by which we chose the PAW files, r²SCAN's shifts differed on average from those of all-electron PySCF, whose whole core relaxes, by 0.03 eV for O (2%; 8 molecules; 0.05 eV in the final-state part alone) and 0.04 eV for Hf (2%; 3 molecules; 0.25 eV in the final-state part alone). In tests on a few insulators and semiconductors, a line moved by 0.03 eV on average and 0.16 at most with the holes twice as far apart, at the same coverage (21 holes, in PBEsol); by 0.03 eV on average and 0.10 at most with a thicker slab (9 holes, in PBEsol); by 0.01 eV on average and 0.08 at most with a finer k-mesh (15 holes, in PBEsol); by 0.03 eV on average and 0.13 at most with a cutoff of 600 eV and exact projectors (9 holes, in r²SCAN). Between our thin slabs of one compound, the distance of the substrate's own lines from each other varies by up to about 0.4 eV (0.7 in SrTiO₃). No shift of a surface species from a free molecule was checked against measurements, and such a one also has the error of the face's vacuum level. The lines are for this coverage, and include the field of the species in the other cells. In three PBEsol tests outside metals, a quarter of the coverage moved a line by 0.14 to 0.37 eV, or 14 to 27% of the species' change to the vacuum level. A line also depends on its structure: bonds 0.02 Å shorter moved one molecule's Hf 4f by 0.22 eV.", "substrate": {"about": "Its own lines are of a hole on one atom near the clean slab's middle, which is only 5 Å under its outermost atoms, moved by their initial-state shifts to the mean of that element's atoms there.", "binding_energy_eV": {"Hf 4f7/2": {"r²SCAN": 22.11, "HSE06": 22.1, "PBEsol": 21.76}, "O 1s": {"r²SCAN": 536.05, "HSE06": 536.04, "PBEsol": 536.18}}, "standard_deviation_of_those_atoms'_levels_in_r²SCAN_eV": {"Hf": 0.02, "O": 0.19}, "electronic_permittivity_in_the_slab's_middle_in_r²SCAN": 4.2, "change_of_the_vacuum_level_from_the_clean_face's_in_r²SCAN_eV": 0.09}, "lines": [{"line": "O 1s", "atom": "O1", "which_is": "O in HO2, bonded to O, and to Hf of the surface", "atoms_like_it_with_itself": 1, "bond_lengths_ang": {"O": [1.49], "surface Hf": [2.09]}, "height_over_the_clean_face's_outermost_heavy_atom_ang": 0.2, "doubt": "Its energy was slow to settle, probably as electrons drifted into a level that the hole pulls down. So every functional's value may include some or all of that transfer, and a measured line may be split, or lie higher. ", "binding_energy_eV": {"r²SCAN": 537.97, "HSE06": 538.09, "PBEsol": 538.03}, "shifts": [{"from": "the substrate's own line", "eV": {"r²SCAN": 1.92, "HSE06": 2.05, "PBEsol": 1.85}, "initial-state_part_in_r²SCAN_eV": 1.34, "final-state_part_in_r²SCAN_eV": 0.58}, {"from": "free H2O2's O bonded to H and O", "eV": {"r²SCAN": -2.91, "HSE06": -2.8, "PBEsol": -2.94}, "initial-state_part_in_r²SCAN_eV": 0.14, "final-state_part_in_r²SCAN_eV": -3.05}], "in_r²SCAN": {"bader_charge_without_and_with_the_hole_e": [-0.64, -0.33], "species'_gain_of_bader_electrons_with_the_hole": 0.41, "correction_for_the_hole's_images_already_included_eV": 2.96}}, {"line": "O 1s", "atom": "O2", "which_is": "O in HO2, bonded to H and O, and to Hf of the surface", "atoms_like_it_with_itself": 1, "bond_lengths_ang": {"H": [1.02], "O": [1.49], "surface Hf": [2.23]}, "hydrogen_bonds": ["donated to O, 1.63 Å from the H"], "height_over_the_clean_face's_outermost_heavy_atom_ang": 0.8, "doubt": "Its energy was slow to settle, probably as electrons drifted into a level that the hole pulls down. So every functional's value may include some or all of that transfer, and a measured line may be split, or lie higher. ", "binding_energy_eV": {"r²SCAN": 539.17, "HSE06": 539.22, "PBEsol": 539.2}, "shifts": [{"from": "the substrate's own line", "eV": {"r²SCAN": 3.12, "HSE06": 3.18, "PBEsol": 3.02}, "initial-state_part_in_r²SCAN_eV": 2.39, "final-state_part_in_r²SCAN_eV": 0.73}, {"from": "free H2O2's O bonded to H and O", "eV": {"r²SCAN": -1.71, "HSE06": -1.67, "PBEsol": -1.77}, "initial-state_part_in_r²SCAN_eV": 1.19, "final-state_part_in_r²SCAN_eV": -2.9}], "in_r²SCAN": {"bader_charge_without_and_with_the_hole_e": [-0.77, -0.49], "species'_gain_of_bader_electrons_with_the_hole": 0.37, "correction_for_the_hole's_images_already_included_eV": 3.0}}, {"line": "Hf 4f7/2", "atom": "Hf3", "which_is": "surface Hf bonded to 4 O, and to 2 O of the species", "atoms_like_it_with_itself": 1, "bond_lengths_ang": {"O": [1.94, 1.99, 2.09, 2.19], "species O": [2.09, 2.23]}, "height_over_the_clean_face's_outermost_heavy_atom_ang": -0.8, "binding_energy_eV": {"r²SCAN": 21.99, "HSE06": 21.99, "PBEsol": 21.64}, "shifts": [{"from": "the substrate's own line", "eV": {"r²SCAN": -0.13, "HSE06": -0.11, "PBEsol": -0.11}, "initial-state_part_in_r²SCAN_eV": -0.4, "final-state_part_in_r²SCAN_eV": 0.27}], "in_r²SCAN": {"bader_charge_without_and_with_the_hole_e": [2.57, 2.71], "correction_for_the_hole's_images_already_included_eV": 2.84}}, {"line": "O 1s", "atom": "O4", "which_is": "surface O bonded to H and 2 Hf", "atoms_like_it_with_itself": 1, "bond_lengths_ang": {"H": [0.97], "Hf": [2.09, 2.15]}, "height_over_the_clean_face's_outermost_heavy_atom_ang": 0.1, "binding_energy_eV": {"r²SCAN": 537.44, "HSE06": 537.42, "PBEsol": 537.47}, "shifts": [{"from": "the substrate's own line", "eV": {"r²SCAN": 1.39, "HSE06": 1.38, "PBEsol": 1.29}, "initial-state_part_in_r²SCAN_eV": 0.38, "final-state_part_in_r²SCAN_eV": 1.01}], "in_r²SCAN": {"bader_charge_without_and_with_the_hole_e": [-1.3, -0.79], "correction_for_the_hole's_images_already_included_eV": 2.95}}, {"line": "Hf 4f7/2", "atom": "Hf5", "which_is": "surface Hf bonded to 6 O", "atoms_like_it_with_itself": 1, "bond_lengths_ang": {"O": [2.03, 2.04, 2.11, 2.13, 2.15, 2.22]}, "height_over_the_clean_face's_outermost_heavy_atom_ang": -0.9, "binding_energy_eV": {"r²SCAN": 22.16, "HSE06": 22.15, "PBEsol": 21.82}, "shifts": [{"from": "the substrate's own line", "eV": {"r²SCAN": 0.05, "HSE06": 0.05, "PBEsol": 0.07}, "initial-state_part_in_r²SCAN_eV": -0.16, "final-state_part_in_r²SCAN_eV": 0.21}], "in_r²SCAN": {"bader_charge_without_and_with_the_hole_e": [2.65, 2.79], "correction_for_the_hole's_images_already_included_eV": 2.82}}], "agreement_of_the_functionals": {"shifts_whose_sign_they_agree_on": 6, "shifts_whose_sign_they_disagree_on": 0, "other_shifts_within_0.1_eV_of_zero_in_one_or_more": 1, "their_mean_span": "0.10 eV, or 7% of the shifts' mean size"}, "clean_face's_top_atoms'_binding_energies_in_r²SCAN_eV": ["O bonded to 2 Hf, 0.3 Å deep: 535.15", "Hf bonded to 5 O, 0.9 Å deep: 22.14", "Hf bonded to 6 O, 1.1 Å deep: 21.97", "O bonded to 3 Hf, 1.7 Å deep: 536.33", "O bonded to 4 Hf, 2.0 Å deep: 536.36", "O bonded to 4 Hf, 2.6 Å deep: 536.13"], "structure": {"about": "In Å, with z along the outward normal. The atoms with lines are numbered, and the rest of the species and the slab's nearest atoms follow.", "cell_ang": [[10.179, 0.0, 0.0], [0.0, 10.368, 0.0], [0.0, 0.0, 21.0]], "atoms": ["O1 0.00 0.00 0.00", "O2 -1.34 -0.29 0.58", "Hf3 -1.33 1.26 -1.02", "O4 2.54 -0.21 -0.04", "Hf5 3.92 1.09 -1.06", "H -1.50 -1.28 0.39", "H 1.88 0.13 0.57", "O -2.19 -2.65 -0.17", "O -2.42 2.58 -0.11", "O 0.12 2.42 -1.75", "O 2.81 2.55 -0.19", "O 5.21 2.48 -1.81", "O -1.86 -0.33 -2.26", "Hf 2.03 -1.74 -1.37", "O 5.63 -0.06 -0.59", "O 3.42 -0.48 -2.41", "O -2.27 2.19 -2.76", "O 2.88 2.06 -2.76", "Hf -3.42 -1.45 -1.38", "O 2.93 -3.11 -0.22", "O 0.28 -2.69 -1.73", "Hf -1.03 -4.01 -1.09", "O 0.95 -0.66 -3.03", "Hf -3.49 3.72 -1.32", "Hf -0.69 3.24 -3.63", "Hf 4.38 3.23 -3.63", "Hf -2.94 0.67 -4.05", "Hf 2.15 0.61 -4.02", "Hf 1.60 3.70 -1.27"]}, "run_times": ["the ground state of a slab in VASP, in PBEsol and then r²SCAN and then HSE06, with its answer to a field (100 atoms): 1,736 s on 16 vCPUs (Intel Xeon).", "a core hole of a slab in VASP, in PBEsol and then r²SCAN and then HSE06, 5 runs (100 atoms): 882 to 1,343 s each on 16 vCPUs (AMD EPYC, Intel Xeon)."]}